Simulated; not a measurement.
{"formula": "CdS", "space_group": "P6_3mc", "property": "point defect", "of": {"defect": "Cd vacancy"}, "method": {"name": "r²SCAN+rVV10 supercell at one k-point, searched from several starting structures in PBEsol, corrected for its size, and set against HSE06's band edges, with the energies of the states that are stable or nearly so from a larger supercell of 96 atoms", "program": "VASP 6.6.1, with our DFT code for the band edges and the permittivity, and pydefect 0.10.1 for the correction", "known_error": "This sort of defect wasn't checked systematically, but donors' levels deeper than 0.1 eV were 0.4 eV from measured ones on average, and anion vacancies' 0.6 eV, and localised holes were up to 0.8 eV too deep; formation energies were 0.5 eV off for Schottky and Frenkel pairs, nearly all in halides, and a like calculation of neutral oxygen vacancies was 0.8 eV off; those tests had no larger supercell."}, "notes": ["Charges from +4 to −2 were calculated, in a supercell of 48 atoms whose images lie 10.7 Å apart. There, at one mean-value k-point, away from Γ, VASP relaxed 44 defect structures with PBEsol, and then, with r²SCAN+rVV10, the best at each charge that the defect held. A relaxation stops, often at its first step in the second functional, once it is predicted to gain under 4 meV more in the first or 8 meV in the second, and that gain is counted. One that runs out of steps may have up to 50 meV left. The size correction (after Kumagai and Oba) uses a static permittivity of 8.5 to 9.1 by axis.", "At a charge of 0 or above, the vacancy's holes can bond the anions around it in many ways. So further starting structures brought those anions together, or moved one towards the empty site. The most promising new structures, if any, were also relaxed in r²SCAN+rVV10, and count where it finds them clearly lower. A still lower one isn't ruled out.", "The remaining notes are on the crystal's structure and ground state.", "The gap in r²SCAN+rVV10 is typically 20 to 30% too narrow, by our tests."], "caution": "Some of these results are doubtful; see the notes after them.", "structure": {"cell": {"a": 4.145, "c": 6.733}, "sites": [["Cd", "2b", "1/3", "2/3", 0], ["S", "2b", "1/3", "2/3", 0.377]], "relaxed_in": "r²SCAN+rVV10", "starting_structure": "a measured one from the Crystallography Open Database"}, "values": {"host_band_gap_eV": 2.23, "stable_charges": [2, 0, -1, -2], "transition_levels": [{"charges": "+2/0", "above_valence_band_eV": 0.64, "below_conduction_band_eV": 1.59}, {"charges": "0/-1", "above_valence_band_eV": null, "below_conduction_band_eV": null}, {"charges": "-1/-2", "above_valence_band_eV": 1.1, "below_conduction_band_eV": 1.13, "kind": "hole localised at the defect"}], "formation_energy_with_fermi_level_at_valence_band_top_eV": {"+4": 1.68, "+3": 1.62, "+2": 1.44, "+1": 2.31, "0": 2.72, "-1": 3.4, "-2": 4.5}, "formation_energy_with_fermi_level_in_mid_gap_eV": 2.27, "growth_for_these_energies": {"favours_the_defect": "most", "chemical_potentials_from_elements_at_0_K_eV": {"Cd": -1.57}, "in_equilibrium_with": ["elemental S"]}, "opposite_growth": {"chemical_potentials_from_elements_at_0_K_eV": {"Cd": 0.0}, "in_equilibrium_with": ["elemental Cd"], "adds_to_formation_energy_eV": 1.57}, "unpaired_electrons": {"+2": 0, "0": 0, "-1": 1, "-2": 0}, "capture_of_a_carrier": {"charge_before": -1, "captures": "electron", "zero_phonon_line_eV": 1.13, "relaxation_energy_eV": 0.47, "mean_phonon_energy_meV": 17, "huang_rhys_factor": 27.0, "classical_barrier_to_nonradiative_capture_eV": 0.23, "emission_peak_if_radiative_eV": 0.66, "emission_width_at_300_K_eV": 0.37}}, "ground_state": {"method": "r²SCAN+rVV10", "program": "our DFT code", "energy_above_hull_meV_per_atom": 0, "magnetic_order": "none"}, "notes_on_the_results": {"notes": ["Aligned by the mean electrostatic potential, HSE06's valence-band top lies 0.37 eV below r²SCAN+rVV10's, and its conduction-band bottom 0.26 eV above r²SCAN+rVV10's, whose gap is 1.60 eV with the supercell's settings. Unless it is said below, a deep level stays put while those edges move, so its depth changes by that edge's shift.", "With r²SCAN+rVV10, VASP also relaxed the states that are stable or nearly so in a larger supercell, of 96 atoms whose images lie 13.5 Å apart, and corrected them likewise. That changed their energies by +0.01 eV at +4, +0.09 eV at +3, +0.06 eV at +2, +0.07 eV at +1, +0.04 eV at 0, +0.02 eV at −1 with the hole trapped and −0.02 eV at −2. The results include those changes, while the structures, the relaxation that follows a capture and any other state's energy are the first cell's. Counting from the valence-band top, the first cell alone gave (+2/0) at 0.65 eV; (0/−1) unsettled at 0.71 eV; (−1/−2) at 1.13 eV.", "The level (+2/0) takes more than one electron at once (negative U), and there the charge +1 lies 0.23 eV higher. The level (0/−1) isn't settled, since if the localised hole comes out too deep, it comes out too near the valence band. The crossing (0/−2) doesn't depend on that, and lies 0.89 eV above the valence-band top. At the level (−1/−2) the hole is localised on a single S (one with 3 Cd neighbours). Its energy is taken from the orbital that it empties, in the distorted cell with that orbital filled, since r²SCAN would spread it out, and moves with the valence-band top from r²SCAN to HSE06.", "At a charge of −2, its 4 nearest S (at first 2.53 Å away) move about 0.2 Å inwards. At a charge of 0, one S atom nearby moves 1.1 Å towards the site, and then has 1 S at 2.10 Å, while one other S atom moves 1.0 Å towards the site. At a charge of +2, one S atom nearby moves 2.3 Å, into the empty site, and then has 2 S at 2.09 Å. At a charge of −1 the defect has the localised hole. 71% of its orbital is on one S. The S's 3 bonds to Cd, of 2.48 Å, lengthen by 0.10 Å. The S moves 0.39 Å relative to those neighbours.", "At a charge of +4 it or the atoms near it can rearrange, but the best such structure that was found misses being stable by 0.24 eV where it comes nearest: one S atom nearby moves 2.2 Å, into the empty site, and then has 2 S at 1.98 to 2.11 Å, while one other S atom moves 2.2 Å towards the site, and 4 atoms have between them formed 3 S–S bonds of 1.98 to 2.11 Å.", "At a charge of −1 the defect can capture an electron from the conduction-band bottom, which frees 1.13 eV. The atoms then move, by 5.3 amu^½ Å in mass-weighted distance, and give 0.47 eV to phonons, so the emission peaks at 0.66 eV. Of that relaxation, 0.12 eV is the correction for the cell's size, mostly for the ions' polarisation beyond it. The motion and its forces are only those within the cell. By the forces that set off that motion, the phonons' mean energy is 17 meV, and so the Huang–Rhys factor is 27. That makes the band 0.21 eV wide at half its height in the cold, and 0.37 eV at 300 K. The two states' parabolas cross 0.23 eV up, which is the classical barrier to capture without light. Any error in HSE06's gap passes into these energies. Stiff modes rule the phonons' mean energy, so the Huang–Rhys factor is a lower bound. In our tests in GaN, this method's emission peaks were 0.15 to 0.9 eV too low.", "These numbers aren't settled, and are only for information. Counted from the valence-band top, the runs put the level (0/−1) at 0.68 eV.", "The size correction reaches 2.2 eV in the first supercell, so the energy at a charge of +4 is less sure. The charge −1 is stable by only 0.21 eV, which is within this method's error, so it may not be stable at all. Only the nearest neighbours are listed, so longer bonds may be left out."]}, "run_times": {"this_property": ["Our DFT code, r²SCAN single point, 2 runs (4 atoms): 6 s (144 k-points) and 8 s (486 k-points) on 4 vCPUs (AMD EPYC).", "Our DFT code, r²SCAN single point with band energies, 3 runs (4 atoms): from 5 s (144 k-points, bands at 3 k-points) to 6 s (245 k-points, bands at 4 k-points) on 4 vCPUs (AMD EPYC), summing to 17 s.", "Our DFT code, HSE06 single point (4 atoms, 144 k-points): 10 s on 16 vCPUs (AMD EPYC).", "Our DFT code, r²SCAN DFPT Γ-point phonons, permittivity and Born charges with their ground state (4 atoms, 196 k-points, 600-point k-mesh for the density and further k-points of its own for the field's response): 61 s on 4 vCPUs (AMD EPYC).", "pydefect, finite-size charge corrections, 55 runs: 2 to 4 s each on 4 vCPUs, summing to 2.1 min.", "Its runs, timed or not, include those on the perfect crystal, and any on an element, but not those behind its hull of competing phases."]}}